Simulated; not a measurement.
{"formula": "ZnMnSi2O6", "space_group": "C2/c", "property": "surface energy and band edges", "of": {"face": "(0 1 0)", "termination": "Zn (out of ZnO2), with 2 O (out of ZnO2) at 0.28 Å and Mn at 1.49 Å beneath it as cut"}, "method": {"name": "r²SCAN+U (U = 1.7 eV on Mn) on a slab, with HSE06 for the band edges that are marked so", "program": "dft", "known_error": "Magnets with a gap are untested, and on ten faces of other crystals ionisation energies were on average 0.8 eV too low in r²SCAN and 0.4 eV off in HSE06, and up to 1.7 and 1.1 too low. No slab in those tests had a U."}, "notes": ["The slab was started in the crystal's magnetic order, and no other was tried at the face.", "The moments are sizes, for each element's outermost atoms, however deep those lie. Each is within a sphere whose radius is about 0.4 of its atom's shortest bond, so a change in that bond at the face changes the value by that alone.", "The cut isn't flat, but goes round some atoms.", "The cut breaks 8.1 Mn–O (2.17 Å) and 8.1 Zn–O (2.04 Å) bonds per nm², for the two new faces together.", "With a U, the d or f electrons at a face may have several states, and no other was sought.", "The slab is bare and stoichiometric. A learned potential (PET-OMat) chose its cut and starting positions, from which r²SCAN+U relaxed it, with its middle held. A reconstruction may have been missed.", "The remaining notes are on the crystal's structure and ground state.", "In our tests on oxides of divalent Mn or Ni, the gap in r²SCAN with a U was mostly too narrow, by up to 1.8 eV.", "r²SCAN+U can choose the wrong magnetic order, or give one to a crystal that really has none."], "values": {"surface_energy_J_per_m2": 0.87, "ionisation_energy_eV": 5.87, "electron_affinity_eV": 2.94, "ionisation_energy_hse06_eV": 6.5, "electron_affinity_hse06_eV": 2.5, "gap_at_face_eV": 2.93, "tensile_surface_stress_averaged_over_directions_N_per_m": 1.4, "outer_atoms_move_out_from_slab_middle_A": {"Zn": -0.41}, "moment_within_spheres_of_topmost_atoms_μB": {"Mn": 4.0}, "their_moment_within_spheres_in_the_crystal_μB": {"Mn": 4.23}}, "structure": {"cell": {"a": 9.823, "b": 9.398, "c": 5.355, "beta": 110.96}, "sites": [["Zn", "4e", 0, 0.236, 0.25], ["Mn", "4e", 0, 0.8941, 0.25], ["Si", "8f", 0.1958, 0.4172, 0.7186], ["O", "8f", 0.1177, 0.266, 0.6167], ["O", "8f", 0.1265, 0.0867, 0.1627], ["O", "8f", 0.1451, 0.4756, 0.9599]], "relaxed_in": "r²SCAN+U (U = 1.7 eV on Mn)", "starting_structure": "a calculated one from the Materials Project", "slab": {"atoms": 120, "thickness_A": 28.2, "surface_cell": {"a": 5.35, "b": 9.36, "gamma": 78.7}}}, "ground_state": {"method": "r²SCAN+U", "program": "dft", "energy_above_hull_meV_per_atom": 11, "magnetic_order": "antiferromagnetic"}, "run_times": {"this_property": ["The learned potential PET-OMat, first guess at the structure, which DFT may not use (40 atoms): 15 s on 4 vCPUs (AMD EPYC).", "The learned potential PET-OMat, screening and relaxations of candidate slabs, 4 runs: from 2.7 min (at most 96 atoms, 1 face) to 21 min (at most 200 atoms, 11 faces) on 16 vCPUs, summing to 33 min.", "r²SCAN+U relaxation in a fixed cell (80 atoms, 6 k-points, spin-polarised, cell with vacuum, 5 steps): 6 s on one H100 GPU.", "r²SCAN+U relaxation in a fixed cell (80 atoms, 6 k-points, spin-polarised, cell with vacuum, 6 steps): 47 s on 16 vCPUs (AMD EPYC).", "r²SCAN+U single point, 2 runs (spin-polarised): 3 s (40 atoms, 32 k-points) and 5 s (80 atoms, 12 k-points, cell with vacuum) on one H100 GPU.", "r²SCAN+U single point, 2 runs (40 atoms, 36 k-points, spin-polarised): 23 to 36 s each on 4 vCPUs (AMD EPYC).", "r²SCAN+U single point (80 atoms, 8 k-points, spin-polarised, cell with vacuum): 54 s on 16 vCPUs (AMD EPYC).", "r²SCAN+U relaxation in a fixed cell, 4 runs (6 k-points, spin-polarised, cell with vacuum): from 1.9 min (120 atoms, 5 steps) to 3.2 min (120 atoms, 7 steps) on 16 vCPUs (Intel Xeon), summing to 9.2 min.", "r²SCAN+U single point, 7 runs (spin-polarised, cell with vacuum): from 27 s (80 atoms, 3 k-points) to 4.1 min (120 atoms, 12 k-points) on 16 vCPUs (Intel Xeon), summing to 13 min.", "r²SCAN+U single point with band energies, 4 runs (spin-polarised): from 17 s (40 atoms, 20 k-points, bands at 1 k-point) to 8.7 min (120 atoms, 12 k-points, bands at 18 k-points, cell with vacuum) on 16 vCPUs (Intel Xeon), summing to 19 min.", "HSE06 single point with band energies (40 atoms, 20 k-points, bands at 1 k-point, spin-polarised): 47 s on 16 vCPUs (Intel Xeon).", "HSE06 single point, 3 runs (80 atoms, spin-polarised, cell with vacuum): from 3.5 min (3 k-points) to 12 min (6 k-points) on 16 vCPUs (Intel Xeon), summing to 21 min.", "Together these used 26 vCPU-hours and 14 s of an H100.", "These runs were for 3 cuts of its faces together."]}}